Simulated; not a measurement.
{"formula": "Fe2PdO5", "space_group": "C2/c", "property": "refractive index and optical absorption", "method": {"name": "r²SCAN+U by independent particles, moved to HSE06's gap, without excitons, local fields, phonons or spin–orbit coupling", "program": "dft", "known_error": "We have no test on magnets, and in our tests on 54 other crystals with direct gaps over 1.2 eV, it missed the refractive index measured below the gap by 3% on average."}, "notes": ["In a magnet one shift for all transitions is crude, and those within an ion's own shell, which colour many such crystals, are missing.", "The onsets share the error of HSE06's gap. In our tests on 44 magnetic insulators of 3d metals, HSE06 missed the measured gap, mostly an edge of absorption, by 0.7 eV on average, and was usually too wide.", "The remaining notes are on the crystal's structure and ground state.", "In our tests on oxides, the gap in r²SCAN with a U missed measured ones by 0.5 eV on average, and was about as often too wide as too narrow.", "r²SCAN+U can choose the wrong magnetic order, or give one to a crystal that really has none."], "caution": "Some of these results are doubtful; see the notes after them.", "structure": {"cell": {"a": 10.196, "b": 5.107, "c": 6.991, "beta": 111.29}, "sites": [["Fe", "8f", 0.1363, 0.4888, 0.2291], ["Pd", "4a", 0, 0, 0], ["O", "4e", 0, 0.8035, 0.25], ["O", "8f", 0.0824, 0.3408, 0.4529], ["O", "8f", 0.1876, 0.1559, 0.151]], "relaxed_in": "r²SCAN+U (U = 2.5 eV on Fe)", "starting_structure": "a calculated one from the Open Quantum Materials Database"}, "values": {"refractive_index_at_long_wavelengths": 2.72, "electronic_permittivity": 7.38, "refractive_index_at_589_nm": 3.1, "refractive_index_at_589_nm_by_polarisation": {"nearly perpendicular to the bc plane": 2.95, "at 4° from c": 3.05, "along b": 3.29}, "birefringence_at_long_wavelengths": 0.19, "birefringence_at_589_nm": 0.336, "abbe_number": null, "onset_of_direct_absorption_at_1_per_μm_eV": 2.1, "onset_above_band_gap_eV": 0.19, "onset_of_direct_absorption_at_10_per_μm_eV": 2.83, "direct_absorption_at_589_nm_per_μm": 1.0, "efficiency_of_an_ideal_solar_cell_0.5_μm_thick_by_direct_absorption_percent": 17.9}, "ground_state": {"method": "r²SCAN+U", "program": "dft", "energy_above_hull_meV_per_atom": 4, "magnetic_order": "antiferromagnetic"}, "notes_on_the_results": {"notes": ["Every transition is moved up by 1.03 eV, which makes the least direct gap 2.05 eV, as in HSE06. The band gap in HSE06 is 1.91 eV, and without phonons nothing is absorbed between the two.", "The transition across r²SCAN+U's least direct gap is weak: its Kane energy 2|p|²/m is 0.07 eV, as a mean over polarisations. The first transition at that point whose mean Kane energy is 1 eV or more lies 2.35 eV higher.", "Some polarisation reaches 1 per μm at 2.05 eV, and at 2.28 eV all of them do, a spread of 0.22 eV. The first polarisation lies along b and the last at 42° from a, 90° apart.", "Up to 9 eV, the mean ε₂, smoothed, has a peak of 11 at 5.6 eV.", "Light of 589 nm lies above the direct gap, so the index there is the real part of a complex one, which we haven't tested and which can change fast with the wavelength. The mean index rises by 0.2923 from 656 to 486 nm, for an Abbe number of 7.2, which doesn't count, since the crystal absorbs at or near those wavelengths.", "Sunlight (AM1.5G) offers 16.6 mA/cm² above the band gap of 1.91 eV, of which a film 500 nm thick on a mirror, with no reflection at its front, absorbs 12.1 by direct transitions. With only the radiative loss of a perfect absorber with that gap, a film's efficiency would be 17.9%."]}, "run_times": {"this_property": ["HSE06 single point with band energies (32 atoms, 24 k-points, bands at 6 k-points, spin-polarised): 2.6 min on 16 vCPUs (AMD EPYC).", "r²SCAN+U single point with independent-particle optics, 2 runs (32 atoms, 120 k-points, spin-polarised): 1.8 min (1 k-point for the optics, 99 empty bands) and 84 min (141 empty bands) on 16 vCPUs (AMD EPYC).", "Together these used 24 vCPU-hours."]}}